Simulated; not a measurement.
{"formula": "ScHfRh4Si2", "space_group": "Amm2", "property": "relaxed structure and formation energy", "method": {"name": "r²SCAN", "program": "dft", "known_error": "On alloys and other crystals with few anions or none in our tests, it missed measured formation enthalpies by 0.05 eV per atom and volumes by 1.5% on average. Its competing phases and elements may have used any of our builds. Put on one zero, their energies agreed within 0.13 meV per atom in nine of ten, but about one magnetic run in fifty ended in another state."}, "notes": ["A learned potential took the relaxation's first steps, and DFT finished it. No distortion of lower symmetry was looked for, except any that an order of spins or orbitals brings, so the crystal may be unstable against one.", "The values with spin–orbit coupling rest on a further run, with no atom moved. All the others leave it out.", "The hull is built from a list of measured and predicted phases of these elements, in the same method. Most of those were relaxed by a learned potential and then loosely by DFT, which in a few left the potential's cell as it was.", "In our tests the cohesive energies of 22 transition metals missed by 0.4 eV per atom on average, and a compound carries its elements' errors in proportion.", "The states at the Fermi level are averaged over about 0.1 eV.", "A label such as Rh1 counts that element's sites, in the structure's order.", "The formation energy is relative to hcp Sc (ferromagnetic in r²SCAN, unlike the real metal; the moments lower that metal by about 40 meV per Sc atom), hcp Hf, fcc Rh and diamond Si.", "Our list of phases has no other structure of this formula, so none was compared."], "values": {"formation_energy_eV_per_atom": -1.027, "energy_above_hull_meV_per_atom": 48, "cohesive_energy_eV_per_atom": 6.21, "band_gap_eV": 0.0, "states_at_fermi_level_per_eV_per_atom": 0.39, "unenhanced_sommerfeld_coefficient_mJ_per_K2_per_mol_of_atoms": 0.92, "density_g_per_cm3": 9.56, "volume_Å3_per_atom": 15.01, "magnetic_order": "none", "formation_energy_with_spin_orbit_eV_per_atom": -1.027, "band_gap_with_spin_orbit_eV": 0.0, "states_at_fermi_level_with_spin_orbit_per_eV_per_atom": 0.39, "dimensions_of_bonding": 3, "is_polar": true, "nearest_neighbours_Å": {"Rh–Si": 2.42, "Hf–Rh": 2.79, "Sc–Rh": 2.79}, "neighbours": {"Sc": "8 Rh (4 at 2.79 and 4 at 2.88 Å), 3 Si (2 at 2.88 and 1 at 2.93 Å), 2 Sc at 3.13 Å and 2 Hf at 3.65 Å", "Hf": "8 Rh (4 at 2.79 and 4 at 2.85 Å), 3 Si (2 at 2.88 and 1 at 2.92 Å), 2 Hf at 3.13 Å and 2 Sc at 3.65 Å", "Rh1": "3 Si (2 at 2.45 and 1 at 2.47 Å), 2 Sc at 2.79 Å, 2 Hf at 2.85 Å and 6 Rh at 2.96 to 3.13 Å", "Rh2": "3 Si (2 at 2.42 and 1 at 2.48 Å), 2 Hf at 2.79 Å, 2 Sc at 2.88 Å and 6 Rh at 2.92 to 3.13 Å", "Si1": "6 Rh (4 at 2.45 and 2 at 2.48 Å) and 3 Sc (2 at 2.88 and 1 at 2.93 Å)", "Si2": "6 Rh (4 at 2.42 and 2 at 2.47 Å) and 3 Hf (2 at 2.88 and 1 at 2.92 Å)"}, "shortest_distances_of_other_pairs_Å": {"Si–Si": 3.13}, "lowest_mixture_of_other_formulas": [{"formula": "Sc4Rh7Si6", "space_group": "Im-3m", "share_of_atoms": 0.472, "formation_energy_eV_per_atom": -1.115, "structure_is_by_analogy": true}, {"formula": "Hf2Rh5Si", "space_group": "Pbam", "share_of_atoms": 0.444, "formation_energy_eV_per_atom": -1.021, "structure_is_from": "Alexandria"}, {"formula": "HfRhSi", "space_group": "Pnma", "share_of_atoms": 0.042, "formation_energy_eV_per_atom": -1.12, "structure_is_from": "the Materials Project"}, {"formula": "ScRhSi", "space_group": "Pnma", "share_of_atoms": 0.042, "formation_energy_eV_per_atom": -1.174, "structure_is_from": "the Materials Project"}], "energy_above_that_mixture_meV_per_atom": 48}, "structure": {"cell": {"a": 7.181, "b": 3.132, "c": 10.677}, "sites": [["Sc", "2a", 0, 0, 0], ["Hf", "2b", 0.5, 0, 0.061], ["Rh", "4c", 0.2065, 0, 0.666], ["Rh", "4c", 0.2967, 0, 0.3937], ["Si", "2a", 0, 0, 0.274], ["Si", "2b", 0.5, 0, 0.7871]], "relaxed_in": "r²SCAN", "before_relaxation": {"source": "a calculated one from the Open Quantum Materials Database", "space_group": "Amm2", "cell": {"a": 7.219, "b": 3.167, "c": 10.706}, "sites": [["Sc", "2a", 0, 0, 0], ["Hf", "2b", 0.5, 0, 0.0624], ["Rh", "4c", 0.2071, 0, 0.6663], ["Rh", "4c", 0.2965, 0, 0.3953], ["Si", "2a", 0, 0, 0.2747], ["Si", "2b", 0.5, 0, 0.788]]}}, "notes_on_the_results": {"notes": ["No lower state came from starting with parallel spins."]}, "run_times": {"relaxation_and_ground_state": ["The learned potential PET-MAD, first guess at the structure, which DFT may not use (8 atoms): 13 s on 4 vCPUs (AMD EPYC).", "r²SCAN single point, 5 runs (8 atoms): from 15 s (288 k-points, light settings) to 30 s (864 k-points) on 4 vCPUs (AMD EPYC), summing to 1.9 min.", "r²SCAN relaxation (8 atoms, 400 k-points, 6 steps): 15 s on 16 vCPUs (AMD EPYC).", "r²SCAN single point with band energies (8 atoms, 432 k-points, bands at 330 k-points): 18 s on 16 vCPUs (AMD EPYC).", "r²SCAN single point with density of states (8 atoms, 144 k-points, 1,152-point k-mesh for the density of states): 26 s on 4 vCPUs (AMD EPYC).", "r²SCAN+SOC single point with density of states (8 atoms, 144 k-points, 1,152-point k-mesh for the density of states): 28 s on 16 vCPUs (AMD EPYC).", "Together these used 26 vCPU-minutes."]}}